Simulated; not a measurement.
{"formula": "VIrGe", "space_group": "F-43m", "property": "spin–orbit splittings at the band edges", "method": {"name": "r²SCAN with spin–orbit coupling", "program": "dft", "known_error": "In our tests on 11 semiconductors with no atom heavier than tellurium, r²SCAN's split-off energies were typically 5% under the measured ones (in Carrier and Wei, arXiv:cond-mat/0403409), while its gaps are usually too narrow, and its spin splittings have had only one test against measurement (Sakano et al., arXiv:1205.3005)."}, "notes": ["The bands, and so the gap, were made self-consistent with spin–orbit coupling, with no atom moved.", "The remaining notes are on the crystal's structure and ground state.", "In an intermetallic compound, boride, carbide or silicide of a transition metal, the gap in r²SCAN can be too wide as well as too narrow."], "caution": "Some of these results are doubtful; see the notes after them.", "structure": {"cell": {"a": 5.797}, "sites": [["V", "4a", 0, 0, 0], ["Ir", "4c", 0.25, 0.25, 0.25], ["Ge", "4b", 0.5, 0.5, 0.5]], "relaxed_in": "r²SCAN", "starting_structure": "a calculated one from the Alexandria database"}, "values": {"r²SCAN_gap_without_the_coupling_eV": 0.55, "r²SCAN_gap_with_the_coupling_eV": 0.49, "valence_top_at": "L", "conduction_bottom_at": "X", "valence_spin_splitting_meV": 0, "valence_spin_splitting_coefficient_α_eV_Å": 0.06, "conduction_spin_splitting_meV": 0, "conduction_spin_splitting_coefficient_α_eV_Å": "under 0.05"}, "ground_state": {"method": "r²SCAN", "program": "dft", "energy_above_hull_meV_per_atom": 0, "magnetic_order": "none"}, "notes_on_the_results": {"notes": ["r²SCAN's gap with the coupling, 0.49 eV, is well under HSE06's with spin–orbit coupling, 1.19, which can make the spin splittings many times too large.", "Without the coupling, neither edge is a threefold level that lies clear of the other bands, so no split-off energy is given.", "Spins at the valence edge: the band's two branches lie within 1 meV of each other. Near L they part by 2αk, with a linear coefficient α of 0.06 eV Å along [1 1 1] and next to nothing across it. The two branches carry next to no spin.", "Spins at the conduction edge: the band's two branches lie within 1 meV of each other. Near X they have no splitting that is linear in k, or one with a coefficient under 0.05 eV Å. The fit gives about 0.009, which is too small to be resolved here."]}, "run_times": {"this_property": ["r²SCAN+SOC single point with band energies (3 atoms, 7×7×7 k-mesh, with a search for the band edges over many further k-points): 8 s on 4 vCPUs (AMD EPYC)."]}}